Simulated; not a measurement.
{"material": "amorphous SiO₂/largely crystalline HfO₂ with an oxide layer of 75% Nb and 25% Ca", "family": "dipole layers between amorphous silica and largely crystalline hafnia", "design": {"dopant": "Ca", "codopant": "Nb", "share": 75}, "added_cations_1e14_per_cm2": {"Ca": 1.81, "Nb": 5.44}, "method": "Learned potentials made this structure. NEP89 quenched the two films, and PET-MAD relaxed them, and then, with every mass set to 25 u, melted the middle of the stack at 5000 K, held it at 3200 K for 4.5 ps, cooled it to 1400 K in 9 ps and then to 100 K, and relaxed it. r²SCAN at 500 eV (PAW, Γ point, dipole correction) then relaxed it for up to 12 steps, towards 0.12 eV/Å. Atoms tagged 0 stayed where the potentials put them, and those tagged 2 moved as one body. The undoped stacks' and crystalline oxides' values were calculated beforehand in the DFT code, with the same PAW files. A threshold shift is the vacuum step of a blank, which is the same stack with a layer of HfO₂, less this stack's.", "check_against_measurements": "This method missed its check: for six elements, differences between mean shifts were 0.32 V off, where 0.25 was allowed and predicting no change gives 0.44. That supports a large change's direction, and not its size. The other quantities are unchecked. No measured shift was compared for Ca. No measured shift was compared for Nb.", "limits": "There is no silicon channel, gate metal or fixed charge, and the layer was put at the interface by hand. The potentials have no explicit long-range electrostatics. PET-MAD's energies favour large dipoles more than r²SCAN's do, so it probably exaggerates differences between layers. The slab's free faces can set its gap. The melt's height is fixed by an assumed volume for each oxide, which the added thickness mostly repeats.", "note": "This is one small glass. Its step scatters from glass to glass by 0.6 to 1.2 V, depending on the layer, so only the mean of many is a prediction. A state's shares are as the DFT code divides it among the atoms, and another division would give other shares.", "zero_of_the_shifts": "The blank only adds HfO₂ to HfO₂, which should shift nothing, yet its vacuum step lies 0.26 ± 0.05 V from that of the stack with no layer, for an unknown cause. So the zero of these shifts is unsure by about that much, and those from the blank were mostly more negative than the measured ones.", "threshold_shift_of_all_cells_V": {"mean": -0.289, "standard_error": 0.073, "cells": 126, "mean_from_the_stack_with_no_layer": -0.029}, "r2SCAN": {"vacuum_step_hafnia_less_silica_eV": 0.071, "slab_gap_eV": 3.0, "highest_filled_state_shares": {"O": 0.95, "Si": 0.0, "Hf": 0.05, "Nb": 0.0, "Ca": 0.0}, "lowest_empty_state_shares": {"O": 0.31, "Si": 0.01, "Hf": 0.01, "Nb": 0.67, "Ca": 0.0}, "threshold_shift_V": -1.616, "largest_force_left_eV_per_angstrom": 0.336, "dopants": {"Ca": {"effective_coordination_number": 5.16, "oxygen_bond_angstrom": 2.306, "share_of_its_oxygens_on_Si": 0.56, "share_of_its_oxygens_on_Hf": 0.33}, "Nb": {"effective_coordination_number": 4.84, "oxygen_bond_angstrom": 1.92, "share_of_its_oxygens_on_Si": 0.35, "share_of_its_oxygens_on_Hf": 0.35}}, "Si_O_Si_bridges": 43, "oxygens_on_one_Si": 10, "O_O_bonds": 0}, "structure_from_the_learned_potentials": {"cell_angstrom": [10.5, 10.5, 29.0], "elements": "O Si Si Si O O O Si O O O O O O O Si O O Si Si O O Si O O Si O O Si O Si O Si O Si O O O Si O O O O O Si Si O O O Si O O O O Si O O Si O O O O O Si O Si O Si Si Si O O O O O Hf O Hf O O Hf Hf Hf Hf Hf O O O Hf O O O O Hf O Hf O O O O O O O O O O O O O Hf O Hf Hf O Hf Hf O O O O Hf Hf O O O Hf O O Hf O Hf Hf Hf O O O Hf O O O O Hf O O O O Nb O O O O O O Ca O Nb O O Nb Ca O O O Nb O Nb O Nb O", "tags": "1110101001101010110001001000111010000111111011110110101010000101001110101111211111112121212222212212122212221221222111112111222111222211221221211111111111111111111111111", "positions_angstrom": [[8.759, 9.117, 12.89], [5.676, 9.362, 9.915], [3.008, 8.702, 10.368], [6.634, 8.382, 7.283], [5.281, 2.91, 14.605], [3.826, 2.789, 8.598], [5.923, 8.43, 11.224], [9.465, 2.589, 8.051], [0.504, 2.255, 7.587], [5.098, 6.884, 13.243], [1.614, 8.506, 9.592], [0.215, 10.23, 7.544], [4.209, 8.975, 9.296], [9.564, 5.928, 5.863], [5.458, 0.342, 10.628], [0.152, 10.073, 5.909], [0.996, 3.553, 10.385], [7.795, 4.576, 10.971], [8.408, 1.641, 5.614], [4.251, 2.934, 7.058], [5.741, 6.997, 7.285], [3.059, 9.938, 11.442], [5.97, 5.375, 7.206], [7.142, 5.053, 6.142], [5.588, 5.96, 10.806], [5.689, 0.572, 5.876], [8.088, 7.968, 6.74], [10.138, 7.206, 8.174], [0.293, 2.127, 10.504], [1.799, 5.077, 12.496], [6.387, 4.72, 10.232], [8.391, 1.663, 7.249], [3.992, 3.168, 10.146], [6.766, 9.087, 8.725], [2.854, 0.858, 5.922], [1.548, 0.157, 5.25], [4.211, 0.313, 5.206], [1.174, 0.965, 9.772], [0.366, 7.445, 9.603], [4.543, 8.867, 16.068], [5.561, 3.352, 10.612], [8.496, 2.832, 15.979], [3.28, 4.59, 10.411], [4.683, 4.481, 6.759], [9.499, 7.811, 12.298], [4.531, 1.526, 14.729], [4.699, 0.826, 13.149], [9.395, 2.252, 9.648], [3.076, 2.492, 5.997], [8.221, 4.994, 12.516], [1.014, 6.068, 10.132], [6.43, 4.784, 8.642], [9.807, 7.977, 10.716], [9.149, 4.119, 7.654], [5.014, 7.156, 11.684], [2.651, 0.53, 7.532], [3.447, 7.398, 11.246], [9.586, 7.378, 6.64], [9.504, 0.503, 5.215], [8.792, 3.213, 5.215], [6.974, 1.133, 5.025], [3.478, 2.01, 11.142], [6.045, 9.573, 6.37], [4.149, 0.614, 11.636], [5.433, 1.809, 6.913], [8.686, 4.574, 6.16], [0.159, 1.788, 12.061], [9.852, 2.63, 13.205], [1.757, 4.868, 10.883], [1.196, 0.878, 8.166], [9.598, 4.133, 12.652], [10.424, 8.464, 5.743], [8.383, 2.439, 20.337], [3.17, 7.687, 18.375], [9.518, 2.919, 18.224], [8.426, 6.404, 18.419], [10.177, 1.087, 22.159], [3.164, 3.831, 19.818], [8.432, 9.792, 16.01], [8.487, 5.032, 19.935], [4.924, 1.205, 18.598], [10.216, 3.905, 19.865], [10.152, 9.156, 19.803], [6.71, 8.977, 19.807], [6.677, 4.866, 23.548], [1.335, 2.467, 20.138], [4.928, 8.818, 23.912], [1.026, 2.558, 16.875], [4.928, 7.45, 22.442], [0.551, 5.334, 15.317], [3.173, 3.616, 21.962], [6.677, 6.334, 22.153], [10.18, 3.615, 21.965], [10.176, 4.865, 23.551], [3.175, 1.086, 22.157], [8.355, 1.26, 18.653], [4.924, 3.569, 23.913], [1.43, 8.815, 23.914], [8.312, 10.237, 20.017], [10.176, 6.334, 22.158], [5.083, 10.228, 20.027], [1.429, 3.568, 23.925], [1.426, 0.758, 23.974], [8.427, 0.761, 23.973], [0.028, 5.124, 18.157], [8.423, 6.013, 23.972], [6.684, 3.614, 21.965], [4.928, 0.759, 23.966], [3.129, 5.224, 18.309], [4.927, 2.2, 22.441], [6.684, 8.863, 21.959], [1.611, 1.073, 18.498], [1.426, 7.45, 22.439], [1.426, 6.011, 23.972], [8.428, 7.452, 22.44], [1.494, 6.462, 18.755], [4.95, 2.441, 20.301], [1.436, 7.718, 20.336], [3.318, 10.464, 18.365], [4.98, 7.666, 20.248], [10.177, 10.112, 23.545], [3.248, 9.078, 19.833], [1.469, 10.167, 20.012], [4.908, 4.961, 20.079], [3.179, 6.335, 22.157], [6.679, 10.115, 23.544], [10.179, 8.864, 21.958], [8.404, 7.708, 20.267], [6.672, 3.856, 19.834], [10.192, 7.688, 18.38], [1.426, 2.202, 22.448], [8.429, 2.204, 22.446], [3.176, 10.111, 23.544], [8.432, 3.569, 23.923], [10.132, 0.314, 18.452], [1.451, 5.034, 20.219], [3.176, 4.864, 23.549], [6.68, 1.086, 22.154], [8.504, 1.729, 13.385], [4.929, 6.012, 23.975], [8.43, 8.818, 23.915], [4.888, 6.348, 18.565], [3.176, 8.863, 21.957], [6.659, 8.029, 15.186], [7.149, 4.521, 13.568], [1.515, 0.035, 16.649], [8.672, 10.39, 14.273], [6.615, 2.47, 18.314], [6.614, 5.185, 18.279], [4.997, 0.837, 16.156], [6.732, 0.188, 14.463], [0.369, 7.561, 13.152], [5.039, 5.974, 16.358], [6.46, 2.526, 12.78], [6.734, 7.701, 18.205], [6.349, 9.745, 16.086], [0.169, 2.87, 14.568], [2.915, 1.637, 14.675], [1.396, 6.193, 13.991], [6.656, 4.216, 15.929], [8.619, 5.385, 16.589], [3.298, 2.44, 18.349], [2.857, 6.97, 14.724], [4.886, 7.298, 15.131], [0.005, 0.262, 14.405], [9.856, 3.904, 16.475], [8.532, 6.563, 12.548], [1.261, 1.324, 15.446], [6.68, 10.41, 17.952]]}, "structure_after_r2SCAN": {"cell_angstrom": [10.5, 10.5, 29.0], "elements": "O Si Si Si O O O Si O O O O O O O Si O O Si Si O O Si O O Si O O Si O Si O Si O Si O O O Si O O O O O Si Si O O O Si O O O O Si O O Si O O O O O Si O Si O Si Si Si O O O O O Hf O Hf O O Hf Hf Hf Hf Hf O O O Hf O O O O Hf O Hf O O O O O O O O O O O O O Hf O Hf Hf O Hf Hf O O O O Hf Hf O O O Hf O O Hf O Hf Hf Hf O O O Hf O O O O Hf O O O O Nb O O O O O O Ca O Nb O O Nb Ca O O O Nb O Nb O Nb O", "tags": "1110101001101010110001001000111010000111111011110110101010000101001110101111211111112121212222212212122212221221222111112111222111222211221221211111111111111111111111111", "positions_angstrom": [[8.79, 9.095, 13.038], [5.623, 9.328, 9.861], [2.972, 8.623, 10.268], [6.634, 8.382, 7.283], [5.286, 2.547, 14.45], [3.826, 2.789, 8.598], [5.84, 8.452, 11.209], [9.465, 2.589, 8.051], [0.504, 2.255, 7.587], [5.053, 6.741, 13.162], [1.565, 8.447, 9.528], [0.215, 10.23, 7.544], [4.188, 8.879, 9.204], [9.564, 5.928, 5.863], [5.367, 0.337, 10.467], [0.152, 10.073, 5.909], [1.002, 3.543, 10.2], [7.818, 4.503, 10.947], [8.408, 1.641, 5.614], [4.251, 2.934, 7.058], [5.741, 6.997, 7.285], [2.962, 9.906, 11.269], [5.97, 5.375, 7.206], [7.142, 5.053, 6.142], [5.638, 5.986, 10.735], [5.689, 0.572, 5.876], [8.088, 7.968, 6.74], [10.138, 7.206, 8.174], [0.304, 2.134, 10.45], [1.68, 4.838, 12.472], [6.407, 4.709, 10.226], [8.391, 1.663, 7.249], [3.969, 3.183, 10.142], [6.766, 9.087, 8.725], [2.854, 0.858, 5.922], [1.548, 0.157, 5.25], [4.211, 0.313, 5.206], [1.164, 0.937, 9.762], [0.304, 7.419, 9.648], [4.354, 8.426, 15.824], [5.539, 3.362, 10.588], [8.39, 2.146, 15.548], [3.263, 4.601, 10.415], [4.683, 4.481, 6.759], [9.402, 7.75, 12.407], [4.436, 1.226, 14.538], [4.636, 0.578, 12.985], [9.38, 2.228, 9.637], [3.076, 2.492, 5.997], [8.124, 4.953, 12.522], [0.967, 6.048, 10.168], [6.43, 4.784, 8.642], [9.793, 7.936, 10.813], [9.149, 4.119, 7.654], [4.984, 7.127, 11.634], [2.651, 0.53, 7.532], [3.422, 7.352, 11.178], [9.586, 7.378, 6.64], [9.504, 0.503, 5.215], [8.792, 3.213, 5.215], [6.974, 1.133, 5.025], [3.454, 2.007, 11.117], [6.045, 9.573, 6.37], [4.064, 0.55, 11.489], [5.433, 1.809, 6.913], [8.686, 4.574, 6.16], [0.249, 1.885, 12.014], [9.839, 2.605, 13.142], [1.716, 4.821, 10.859], [1.196, 0.878, 8.166], [9.548, 4.176, 12.801], [10.424, 8.464, 5.743], [8.337, 1.425, 20.117], [3.065, 6.727, 18.181], [9.24, 2.032, 17.926], [8.32, 5.473, 18.401], [10.067, 0.074, 21.99], [3.043, 2.886, 19.661], [8.196, 10.056, 16.14], [8.342, 4.041, 19.855], [4.786, 0.247, 18.543], [10.045, 2.854, 19.693], [10.048, 8.204, 19.638], [6.565, 8.017, 19.678], [6.567, 3.853, 23.378], [1.193, 1.47, 19.956], [4.818, 7.805, 23.742], [0.91, 1.946, 16.842], [4.818, 6.437, 22.272], [0.56, 4.959, 15.477], [3.063, 2.602, 21.792], [6.567, 5.32, 21.984], [10.07, 2.602, 21.795], [10.066, 3.851, 23.381], [3.065, 0.073, 21.987], [8.249, 0.233, 18.275], [4.814, 2.555, 23.743], [1.32, 7.801, 23.744], [8.188, 9.243, 19.682], [10.066, 5.321, 21.988], [4.95, 9.246, 19.948], [1.319, 2.554, 23.755], [1.316, -0.256, 23.805], [8.317, -0.252, 23.804], [-0.226, 4.22, 18.088], [8.313, 4.999, 23.802], [6.574, 2.6, 21.795], [4.818, -0.254, 23.797], [3.027, 4.26, 18.135], [4.817, 1.187, 22.271], [6.574, 7.85, 21.789], [1.526, 0.099, 18.363], [1.316, 6.436, 22.269], [1.316, 4.998, 23.802], [8.318, 6.438, 22.27], [1.378, 5.485, 18.57], [4.837, 1.465, 20.166], [1.342, 6.72, 20.151], [3.214, 9.485, 18.234], [4.833, 6.676, 20.095], [10.067, 9.098, 23.375], [3.132, 8.081, 19.68], [1.364, 9.189, 19.861], [4.818, 3.962, 19.898], [3.069, 5.322, 21.988], [6.569, 9.101, 23.374], [10.069, 7.85, 21.788], [8.325, 6.743, 20.126], [6.591, 2.838, 19.662], [10.08, 6.771, 18.214], [1.316, 1.189, 22.278], [8.319, 1.191, 22.276], [3.066, 9.098, 23.374], [8.322, 2.556, 23.753], [10.101, -0.636, 18.237], [1.314, 4.029, 20.01], [3.066, 3.85, 23.379], [6.57, 0.072, 21.984], [8.502, 1.654, 13.083], [4.819, 4.998, 23.805], [8.32, 7.804, 23.745], [4.79, 5.391, 18.428], [3.066, 7.85, 21.787], [6.591, 7.599, 15.23], [7.008, 4.365, 13.462], [1.688, -0.507, 16.328], [8.551, 10.55, 14.319], [6.493, 1.433, 18.178], [6.526, 4.181, 18.087], [4.846, 0.36, 15.863], [6.669, -0.294, 14.168], [0.193, 7.236, 13.279], [4.95, 5.415, 16.223], [6.406, 2.364, 12.594], [6.62, 6.681, 18.167], [6.177, 9.317, 15.828], [0.17, 2.618, 14.519], [2.85, 1.518, 14.478], [1.219, 5.827, 14.056], [6.577, 3.733, 15.772], [8.532, 4.678, 16.408], [3.183, 1.482, 18.214], [2.792, 6.519, 14.633], [4.745, 6.814, 15.066], [-0.054, 0.016, 14.337], [9.707, 3.202, 16.339], [8.322, 6.545, 12.507], [1.299, 0.918, 15.344], [6.366, 9.412, 17.77]]}, "run_times": ["melt and quench of 2 cells with the learned potential PET-MAD, 64 runs (169 atoms): 3,051 to 6,367 s each on 4 vCPUs (AMD EPYC).", "r²SCAN relaxation, 128 runs (169 atoms): 98 to 828 s each on 16 vCPUs (AMD EPYC, Intel Xeon).", "HSE06 single point, 3 runs (169 atoms): 492 to 898 s each on 16 vCPUs (AMD EPYC, Intel Xeon)."]}